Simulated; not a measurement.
{"formula": "KAgSiAs2", "space_group": "Cmme", "property": "orbital make-up of the electronic states", "method": {"name": "r²SCAN+rVV10, with Löwdin's projections of the states", "program": "our DFT code", "known_error": "In our tests on 61 crystals, our DFT code and VASP agreed within 0.05 eV on a centre and 1 point on a share nine times in ten, but another choice of orbitals often changes a share by 10 to 60% of itself, and typically moves a centre by 0.1 eV, or by 0.3 for an early metal's d and 0.7 for a metal's p."}, "notes": ["Our DFT code projects the states on free atoms' orbitals, made orthogonal by Löwdin's method, and our own script averages over energy, so counts and shares are approximate.", "A shell's centre is the mean energy of the middle 80% of its filled states, over all its element's atoms, and its marks are the means around their 10% and 90% points. Its count includes its share of the bonds, so a formally empty shell has one too.", "The shares of the highest filled and the lowest empty state are means over any states that are degenerate with them. Those within 0.3 eV can differ, since a flatter band nearby can outweigh that state."], "caution": "Some of these results are doubtful; see the notes after them.", "values": {"filled_shells": {"K 3p": {"electrons_per_atom": 6.0, "centre_eV": -15.19, "lower_mark_eV": -15.2, "upper_mark_eV": -15.1}, "Ag 4d": {"electrons_per_atom": 9.8, "centre_eV": -4.46, "lower_mark_eV": -5.3, "upper_mark_eV": -3.5}, "Si 3p": {"electrons_per_atom": 2.4, "centre_eV": null, "lower_mark_eV": null, "upper_mark_eV": -1.9}, "As 4s": {"electrons_per_atom": 1.7, "centre_eV": -10.57, "lower_mark_eV": -13.1, "upper_mark_eV": -4.7}, "As 4p": {"electrons_per_atom": 3.9, "centre_eV": -2.85, "lower_mark_eV": -6.3, "upper_mark_eV": -0.9}}, "shares_within_0.3_eV_of_the_valence_band_top_percent": {"As 4p": 60, "Ag 4d": 16, "Si 3p": 1, "As 4s": 1, "the rest": 21}, "shares_within_0.3_eV_of_the_conduction_band_bottom_percent": {"As 4p": 31, "Si 3p": 7, "As 4s": 3, "Ag 4d": 2, "the rest": 57}, "shares_of_the_highest_filled_state_percent": {"As 4p": 55, "Ag 4d": 20, "the rest": 24}, "shares_of_the_lowest_empty_state_percent": {"As 4p": 27, "Si 3p": 8, "As 4s": 5, "Ag 4d": 2, "the rest": 58}}, "structure": {"cell": {"a": 6.025, "b": 13.253, "c": 6.741}, "sites": [["K", "4g", 0, 0.25, 0.2674], ["Ag", "4c", 0, 0, 0], ["Si", "4b", 0.25, 0, 0.5], ["As", "8m", 0, 0.0998, 0.6877]], "relaxed_in": "r²SCAN+rVV10", "starting_structure": "a calculated one from the Alexandria database"}, "ground_state": {"method": "r²SCAN+rVV10", "program": "our DFT code", "energy_above_hull_meV_per_atom": 75, "magnetic_order": "none"}, "notes_on_the_results": {"notes": ["Part of Si 3p lies far down, among the s bands, which pull its lower mark down to −11.6 eV, and can pull its centre too, which comes out at −5.39 eV, so neither is given as a value.", "Energies are from the valence-band top, and states are counted down to −12 eV, or −17 for K 3p, Si 3p, As 4s and As 4p. A shell may have gaps between its marks, so its centre is a mean and needn't be a level. Weight in a distant band can pull a mark far out, and the centre too.", "The highest energy at which K 3p holds most of the states is −15.12 eV, and the next band begins 1.50 eV above that.", "The rest of the states lies in shells that aren't named, such as most elements' outer s, or in no orbital, as between the atoms. At the conduction-band bottom it is so large that the named shells are a poor description. Most metals' empty p shells aren't projected on, so their neighbours' counts and shares take in part of that weight.", "The remaining notes are on the crystal's structure and ground state.", "At its size, the gap in r²SCAN+rVV10 is typically 20 to 40% too narrow, by our tests, and can be under half the real one."]}, "run_times": {"this_property": ["Our DFT code, r²SCAN+rVV10 single point with density of states (10 atoms, 180 k-points, 900-point k-mesh for the density of states): 42 s on 16 vCPUs (Intel Xeon)."]}}